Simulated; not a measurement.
{"formula": "YTiAs", "space_group": "P4/nmm", "property": "surface energy and work function", "of": {"face": "(1 0 1)", "terminations": ["Y, with Y at 0.73 Å beneath it as cut", "Ti, with 2 As at 0.88 Å beneath it as cut"]}, "method": {"name": "r²SCAN on a slab", "program": "dft"}, "notes": ["The slab's two sides differ, so its energy and stress are their means, and any pair of numbers is in the order of the terminations.", "The slab is bare and stoichiometric. A learned potential (PET-OMat) chose its cut and starting positions, from which r²SCAN relaxed it, with its middle held."], "caution": "Some of these results are doubtful; see the notes after them.", "values": {"mean_surface_energy_J_per_m2": null, "work_function_eV": null}, "structure": {"origin_choice": 2, "cell": {"a": 3.956, "c": 7.737}, "sites": [["Y", "2c", 0.25, 0.25, 0.3533], ["Ti", "2a", 0.75, 0.25, 0], ["As", "2c", 0.25, 0.25, 0.7607]], "relaxed_in": "r²SCAN", "starting_structure": "a calculated one from the Alexandria database", "slab": {"atoms": 18, "thickness_A": 10.6, "surface_cell": {"a": 3.96, "b": 8.69, "gamma": 90.0}}}, "ground_state": {"method": "r²SCAN", "program": "dft", "energy_above_hull_meV_per_atom": 75, "magnetic_order": "ferromagnetic", "kind_of_order_is_decided_in_this_method": false}, "notes_on_the_results": {"notes": ["Those differ slightly, which adds to the error of any difference between the runs, and can by itself fail a check.", "The slab, or the cell that it's set against, may not have kept the crystal's state of spins and orbitals. So its figures are unreliable, and none is given as a value.", "The cut breaks 14.5 Y–As (2.93 to 3.15 Å), 11.6 Y–Ti (3.37 Å), 5.8 Ti–As (2.71 Å), 5.8 Ti–Ti (2.80 Å) and 5.8 Y–Y (3.60 Å) bonds per nm², for the two new faces together.", "The remaining notes are on the crystal's structure and ground state.", "The magnetic order is undecided, since the lowest states are too close to rank with confidence. DFT often gives a metal weak moments that the real one lacks, so this one's may not be real."], "on_the_method": {"known_error": "None applies, since it gives no value."}}, "run_times": {"this_property": ["The learned potential PET-OMat, first guess at the structure, which DFT may not use (6 atoms): 7 s on 4 vCPUs (Intel Xeon).", "The learned potential PET-OMat, screening and relaxations of candidate slabs, 3 runs (at most 96 atoms): from 29 s (1 face) to 69 s (12 faces) on 16 vCPUs (AMD EPYC), summing to 2.3 min.", "r²SCAN relaxation in a fixed cell (12 atoms, 100 k-points, spin-polarised, cell with vacuum, 5 steps): 14 s on 16 vCPUs (AMD EPYC).", "r²SCAN single point, 9 runs (spin-polarised): from 12 s (6 atoms, 1,764 k-points) to 3.9 min (36 atoms, 56 k-points, cell with vacuum) on 16 vCPUs, summing to 11 min.", "r²SCAN relaxation in a fixed cell, 4 runs (spin-polarised, cell with vacuum): from 5.0 min (18 atoms, 50 k-points, 4 steps) to 20 min (36 atoms, 30 k-points, 5 steps) on 16 vCPUs, summing to 38 min.", "Together these used 14 vCPU-hours.", "These runs were for 5 cuts of its faces together."]}}